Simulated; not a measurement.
{"material": "amorphous Fe₆₇Zr₂₀Co₁₃", "nominal_atomic_percent": {"Co": 13.0, "Fe": 67.0, "Zr": 20.0}, "how_its_cells_were_made": "The learned potential PET-OMat-S 1.0 cooled 4 melts of about 100 atoms (starting temperature 1600 to 1900 K) at 13 to 38 K/ps, with its pressure corrected to DFT's, to 45% of their starting temperature, and then to 300 K in a few ps. VASP, in r²SCAN at one k-point, with collinear spin from a ferromagnetic start, then relaxed each glass's atoms and volume at 0 K. So fast a quench leaves more disorder than a real glass has, and the composition may really crystallise or unmix.", "cell": "Number 2 of 4. One cell's values scatter about the glass's.", "atoms_in_the_cell": {"Co": 14, "Fe": 68, "Zr": 20}, "structure": {"method": "A learned potential's quench, relaxed in r²SCAN by VASP.", "cubic_cell_side_angstrom": 11.229, "positions_angstrom": {"Co": [[6.49, 7.33, 5.6], [4.73, 2.6, 8.0], [10.63, 7.29, 4.75], [8.39, 5.75, 1.13], [3.69, 9.2, 3.32], [3.12, 10.4, 5.33], [1.8, 8.53, 1.66], [9.0, 1.16, 1.66], [4.88, 4.61, 9.34], [2.78, 5.84, 9.6], [4.4, 3.13, 5.73], [8.38, 10.53, 3.35], [5.95, 9.78, 7.59], [8.32, 10.6, 7.85]], "Fe": [[10.44, 9.62, 4.15], [0.74, 5.0, 10.33], [2.13, 2.87, 6.62], [9.36, 6.07, 10.18], [10.72, 5.22, 1.12], [7.33, 1.89, 0.19], [2.22, 5.91, 1.07], [1.3, 4.98, 7.78], [9.54, 5.5, 3.25], [1.38, 10.41, 0.1], [9.99, 9.32, 9.45], [1.94, 0.56, 7.54], [7.0, 6.41, 10.19], [1.18, 9.68, 8.99], [5.0, 2.43, 10.4], [9.92, 2.13, 5.72], [6.43, 7.06, 1.28], [8.15, 1.62, 4.02], [3.58, 10.12, 0.98], [0.24, 1.25, 1.16], [10.43, 0.75, 3.51], [2.88, 1.38, 5.01], [8.62, 8.09, 0.11], [2.83, 6.57, 3.37], [10.21, 3.12, 2.87], [0.87, 5.01, 3.15], [5.41, 7.52, 3.5], [10.29, 4.36, 8.75], [4.3, 0.35, 2.77], [5.3, 1.4, 4.55], [6.09, 3.42, 3.78], [10.6, 11.21, 7.77], [9.46, 0.24, 10.45], [4.72, 5.4, 2.08], [1.46, 8.45, 3.99], [0.56, 0.84, 9.81], [1.21, 3.45, 1.11], [0.07, 2.41, 7.77], [3.0, 8.33, 10.4], [6.99, 5.59, 3.42], [5.41, 0.32, 0.45], [8.61, 6.13, 5.48], [6.26, 4.47, 0.44], [6.7, 0.79, 2.44], [9.11, 1.77, 8.51], [5.25, 2.54, 1.59], [7.91, 3.48, 2.08], [11.15, 7.25, 2.37], [8.07, 6.2, 7.9], [9.2, 11.18, 5.64], [3.51, 9.51, 7.77], [2.4, 4.73, 5.12], [0.59, 0.64, 5.55], [5.87, 9.58, 2.1], [0.9, 2.53, 4.09], [3.59, 5.01, 7.26], [8.8, 3.94, 7.04], [4.06, 7.78, 1.45], [7.72, 10.44, 0.68], [2.93, 1.46, 0.74], [2.22, 7.47, 8.11], [4.62, 6.32, 10.94], [4.49, 0.48, 6.83], [4.68, 5.39, 4.51], [1.37, 6.64, 5.86], [3.58, 4.06, 0.3], [7.75, 8.41, 8.95], [8.35, 3.86, 4.63]], "Zr": [[6.11, 10.09, 4.85], [10.36, 9.9, 1.43], [6.61, 0.52, 9.24], [3.51, 0.02, 9.66], [5.19, 7.14, 8.28], [10.62, 6.91, 7.86], [0.9, 9.33, 6.39], [8.65, 8.67, 6.3], [5.68, 9.0, 10.62], [7.38, 3.77, 9.3], [0.45, 7.58, 10.78], [1.68, 11.11, 2.99], [2.33, 2.99, 9.4], [10.91, 4.54, 5.58], [7.1, 1.77, 6.47], [9.96, 2.99, 11.03], [6.29, 4.82, 6.43], [8.28, 7.99, 3.13], [3.77, 7.8, 5.7], [3.24, 3.28, 3.05]]}}, "density": {"method": "The volume that VASP's r²SCAN gave after the learned potential's quench.", "known_error": "Against 31 measured amorphous metals it was 3% high on average, and its root-mean-square error in a change was 9%.", "g_per_cm3": 7.56}}